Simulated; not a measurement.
{"formula": "Ba4Cu3Ge20", "space_group": "Pm-3n", "property": "relaxed structure and ground state", "method": {"name": "r²SCAN", "program": "VASP 6.6.1", "in_general": "The crystal is relaxed with density functional theory in VASP, a plane-wave PAW code, using r²SCAN, a meta-GGA functional, with spin. DFT starts from a learned potential's guess (PET-MAD or PET-OMat) where that lies near the starting structure, and from the starting structure too where the guess goes far. A few collinear magnetic orders are tried wherever a moment survives, and the relaxation keeps the starting symmetry unless such an order lowers it. All this is at 0 K, for perfectly ordered crystals, without zero-point energy, spin–orbit coupling, a Hubbard U or long-range dispersion forces. VASP gives the energies, forces and stresses, and our own optimiser moves the atoms and the cell, with the stress corrected for the finite cutoff."}, "values": {"volume_Å3_per_atom": 22.61, "density_g_per_cm3": 5.96, "formation_energy_eV_per_atom": -0.325, "cohesive_energy_eV_per_atom": 3.93, "band_gap_eV": 0.0, "magnetic_order": "none"}, "structure": {"cell": {"a": 10.688}, "sites": [["Ba", "2a", 0, 0, 0], ["Ba", "6c", 0.25, 0, 0.5], ["Cu", "6d", 0.25, 0.5, 0], ["Ge", "16i", 0.1832, 0.1832, 0.1832], ["Ge", "24k", 0, 0.1194, 0.3164]], "relaxed_in": "r²SCAN", "starting_structure": "a measured one from the Crystallography Open Database", "before_relaxation": {"space_group": "Pm-3n", "cell": {"a": 10.676}, "sites": [["Ba", "2a", 0, 0, 0], ["Ba", "6c", 0.25, 0, 0.5], ["Cu", "6d", 0.25, 0.5, 0], ["Ge", "16i", 0.1832, 0.1832, 0.1832], ["Ge", "24k", 0, 0.1194, 0.3148]]}}, "measured": ["Measured at an unlisted temperature: a = 10.676 Å (Johnsen et al., Chemistry of Materials 18, 4633, 2006; COD 4002394). The relaxed volume is 0.3% larger. In the measured cell, the relaxed fractional coordinates put every atom within 0.02 Å of its measured place."], "notes_on_the_results": {"notes": ["Relaxed Ba₄Cu₃Ge₂₀: space group Pm-3n, 54 atoms in the primitive cell, 22.61 Å³ per atom, 5.96 g/cm³", "Neighbours: Ba1 has 20 Ge (8 at 3.39 and 12 at 3.62 Å). Ba2 has 20 Ge (8 at 3.55, 8 at 3.98 and 4 at 4.13 Å) and 4 Cu at 3.78 Å. Cu has 4 Ge at 2.41 Å and 4 Ba at 3.78 Å. Ge1 has 4 Ge (1 at 2.47 and 3 at 2.52 Å), 4 Ba (1 at 3.39 and 3 at 3.98 Å) and 3 Cu at 3.98 Å [6 more Ge at 3.92 to 3.99 Å]. Ge2 has 1 Cu at 2.41 Å, 3 Ge (2 at 2.52 and 1 at 2.55 Å) and 4 Ba (2 at 3.55, 1 at 3.62 and 1 at 4.13 Å) [7 more Ge at 3.92 to 4.04 Å].", "Formation energy: −0.325 eV per atom, from bcc Ba (space group Im-3m), fcc Cu (space group Fm-3m) and Ge (space group Fd-3m).", "Magnetism: no moments survive from a start with parallel spins.", "Band gap (r²SCAN): none, so it is a metal. Its Fermi level lies about 0.1 eV below a gap of about 0.4 eV, with 2 holes between them for every 54 atoms. The density of states at the Fermi level, averaged over about 0.1 eV, is 0.31 per eV per atom."]}, "run_times": {"this_calculation": ["The learned potential PET-MAD, first guess at the structure, which DFT may not use (54 atoms): 14 s on 4 vCPUs (AMD EPYC).", "VASP, r²SCAN single point, 2 runs (54 atoms): 10 min (4 k-points, spin-polarised, light settings) and 50 min (54 k-points) on 16 vCPUs (AMD EPYC).", "The learned potential PET-OMat, finite-difference Hessian to precondition DFT's relaxation (54 atoms): 10 s on 4 vCPUs (AMD EPYC).", "VASP, r²SCAN relaxation (54 atoms, 3×3×3 k-mesh, 3 steps): 55 min on 16 vCPUs (Intel Xeon).", "VASP, r²SCAN single point with band energies (54 atoms, 54 k-points, bands at 26 k-points): 2.4 h on 16 vCPUs (AMD EPYC).", "Together these used 68 vCPU-hours."]}}